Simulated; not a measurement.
{"formula": "ScRhAs", "space_group": "P-62m", "property": "surface energy and work function", "of": {"face": "(1 0 -1 0)", "terminations": ["Rh, with As at 0.49 Å beneath it as cut", "ScRhAs, with Rh at 1.41 Å beneath it as cut"]}, "method": {"name": "r²SCAN on a slab", "program": "dft", "known_error": "In our r²SCAN tests, work functions were 0.2 eV too low on average and up to 0.7 (37 faces of 16 crystals), and five elements' mean surface energies within 21% of measurement; compounds' are untested."}, "notes": ["The surface stress is rough: in our test on one face of a metal, it went from 0.8 to 1.9 N/m with the mesh and the thickness.", "The cut breaks 15.5 Sc–Rh (3.10 Å), 11.7 Rh–As (2.53 to 2.54 Å), 11.7 Sc–As (2.77 to 2.78 Å), 7.8 Rh–Rh (2.83 Å) and 7.8 Sc–Sc (3.42 Å) bonds per nm², for the two new faces together.", "The slab's two sides differ, so its energy and stress are their means, and any pair of numbers is in the order of the terminations.", "The slab is bare and stoichiometric. A learned potential (PET-OMat) chose its cut and starting positions, from which r²SCAN relaxed it, with its middle held. A reconstruction may have been missed, and no other thickness was tried."], "values": {"mean_surface_energy_J_per_m2": 1.54, "work_function_eV": [4.08, 4.14], "mean_tensile_surface_stress_averaged_over_directions_N_per_m": 2.5, "outer_atoms_move_out_from_slab_middle_A": [{"Rh": -0.28}, {"Rh": -0.23, "As": 0.2, "Sc": -0.06}]}, "structure": {"cell": {"a": 6.595, "c": 3.902}, "sites": [["Sc", "3f", 0.4194, 0, 0], ["Rh", "3g", 0.7524, 0, 0.5], ["As", "1a", 0, 0, 0], ["As", "2d", "1/3", "2/3", 0.5]], "relaxed_in": "r²SCAN", "starting_structure": "a calculated one from the Open Quantum Materials Database", "slab": {"atoms": 27, "thickness_A": 17.1, "surface_cell": {"a": 3.9, "b": 6.59, "gamma": 90.0}}}, "ground_state": {"method": "r²SCAN", "program": "dft", "energy_above_hull_meV_per_atom": 0, "magnetic_order": "none"}, "notes_on_the_results": {"notes": ["Another cut of this face gives 1.53 J/m², as the mean of its two sides.", "Another cut of this face gives 1.65 J/m²."]}, "run_times": {"this_property": ["The learned potential PET-OMat, first guess at the structure, which DFT may not use (9 atoms): 11 s on 4 vCPUs (Intel Xeon).", "The learned potential PET-OMat, screening and relaxations of candidate slabs, 3 runs (at most 112 atoms): from 20 s (1 face) to 4.8 min (11 faces) on 16 vCPUs (AMD EPYC), summing to 6.3 min.", "r²SCAN relaxation in a fixed cell, 5 runs (cell with vacuum): from 21 s (27 atoms, 36 k-points, 5 steps) to 2.6 min (45 atoms, 25 k-points, 6 steps) on 16 vCPUs, summing to 6.3 min.", "r²SCAN single point, 6 runs: from 15 s (27 atoms, 81 k-points, cell with vacuum) to 2.6 min (27 atoms, 126 k-points, cell with vacuum) on 16 vCPUs, summing to 6.9 min.", "r²SCAN single point, 3 runs (9 atoms): from 48 s (1,377 k-points) to 3.1 min (1,664 k-points) on 4 vCPUs (Intel Xeon), summing to 6.7 min.", "Together these used 5.7 vCPU-hours.", "These runs were for 5 cuts of its faces together."]}}